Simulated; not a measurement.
{"formula": "LaAl2Ge2", "space_group": "P-3m1", "property": "surface energy and work function", "of": {"face": "(1 0 -1 0)", "terminations": ["La, with AlGe at 1.24 Å beneath it as cut", "AlGe, with AlGe at 1.24 Å beneath it as cut"]}, "method": {"name": "r²SCAN on a slab", "program": "dft", "known_error": "In our r²SCAN tests, work functions were 0.2 eV too low on average and up to 0.7 (37 faces of 16 crystals), and five elements' mean surface energies within 21% of measurement; compounds' are untested."}, "notes": ["The surface stress is rough: in our test on one face of a metal, it went from 0.8 to 1.9 N/m with the mesh and the thickness.", "The cut breaks 9.9 La–Al (3.57 Å), 9.9 La–Ge (3.14 Å) and 6.6 Al–Ge (2.56 Å) bonds per nm², besides 3.3 Al–Al (3.13 Å) contacts, for the two new faces together.", "The slab's two sides differ, so its energy and stress are their means, and any pair of numbers is in the order of the terminations.", "The slab is bare and stoichiometric. A learned potential (PET-OMat) chose its cut and starting positions, from which r²SCAN relaxed it, with its middle held. A reconstruction may have been missed, and no other thickness was tried."], "structure": {"cell": {"a": 4.285, "c": 7.07}, "sites": [["La", "1a", 0, 0, 0], ["Al", "2d", "1/3", "2/3", 0.3644], ["Ge", "2d", "1/3", "2/3", 0.7271]], "relaxed_in": "r²SCAN", "starting_structure": "a measured one from the Crystallography Open Database", "slab": {"atoms": 20, "thickness_A": 14.8, "surface_cell": {"a": 4.29, "b": 7.07, "gamma": 90.0}}}, "values": {"mean_surface_energy_J_per_m2": 0.97, "work_function_eV": [2.33, 4.63], "mean_tensile_surface_stress_averaged_over_directions_N_per_m": 0.7, "outer_atoms_move_out_from_slab_middle_A": [{"La": -0.23}, {"Al": -0.46, "Ge": 0.09}]}, "ground_state": {"method": "r²SCAN", "program": "dft", "energy_above_hull_meV_per_atom": 0, "magnetic_order": "none"}, "notes_on_the_results": {"notes": ["Another cut of this face gives 1.05 J/m²."]}, "run_times": {"this_property": ["The learned potential PET-OMat, first guess at the structure, which DFT may not use (5 atoms): 11 s on 4 vCPUs (AMD EPYC).", "The learned potential PET-OMat, screening and relaxations of candidate slabs, 3 runs (at most 112 atoms): from 27 s (1 face) to 2.2 min (12 faces) on 16 vCPUs (AMD EPYC), summing to 3.2 min.", "r²SCAN relaxation in a fixed cell, 4 runs (cell with vacuum): from 6 s (10 atoms, 81 k-points, 5 steps) to 67 s (40 atoms, 30 k-points, 6 steps) on 16 vCPUs, summing to 2.2 min.", "r²SCAN single point, 4 runs: from 22 s (20 atoms, 104 k-points, cell with vacuum) to 29 s (40 atoms, 56 k-points, cell with vacuum) on 16 vCPUs (AMD EPYC), summing to 1.7 min.", "r²SCAN single point, 4 runs: from 18 s (5 atoms, 1,690 k-points) to 77 s (5 atoms, 1,872 k-points) on 4 vCPUs (Intel Xeon), summing to 3.3 min.", "Together these used 2.1 vCPU-hours.", "These runs were for 4 cuts of its faces together."]}}